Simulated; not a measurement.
{"formula": "LaRhPO", "space_group": "P4/nmm", "property": "orbital make-up of the electronic states", "method": {"name": "r²SCAN, with Löwdin's projections of the states", "program": "our DFT code", "known_error": "In our tests on 61 crystals, our DFT code and VASP agreed within 0.05 eV on a centre and 1 point on a share nine times in ten, but another choice of orbitals often changes a share by 10 to 60% of itself, and typically moves a centre by 0.1 eV, or by 0.3 for an early metal's d and 0.7 for a metal's p."}, "notes": ["Our DFT code projects the states on free atoms' orbitals, made orthogonal by Löwdin's method, and our own script averages over energy, so counts and shares are approximate.", "A shell's centre is the mean energy of the middle 80% of its filled states, over all its element's atoms, and its marks are the means around their 10% and 90% points. Its count includes its share of the bonds, so a formally empty shell has one too.", "What a shell has below the lowest energy that is counted, as in the 2s bands of N, O and F, is left out, so its count can be short.", "Energies are from the Fermi level, and states are counted down to −12 eV. A shell may have gaps between its marks, so its centre is a mean and needn't be a level. Weight in a distant band can pull a mark far out, and the centre too.", "Densities of states are of both spins, and are converged to about 5%, except beside narrow peaks and in dips. Those at the Fermi level are averaged over about 0.1 eV, so beside a steep edge they take in its tail.", "The rest of the states lies in shells that aren't named, such as most elements' outer s, or in no orbital, as between the atoms. Most metals' empty p shells aren't projected on, so their neighbours' counts and shares take in part of that weight.", "The d shell of La is wide enough to take in part of the neighbours' states, so its weight in the filled states and at the Fermi level can be too high.", "The f shell of La is empty in the free atom, so its count is mixed in from other states, and its weight in the filled states and at the Fermi level depends much on the projection."], "caution": "The crystal's structure or ground state is in some doubt; see the notes after the results.", "values": {"filled_shells": {"La 5d": {"electrons_per_atom": 1.4, "centre_eV": -4.43, "lower_mark_eV": -6.1, "upper_mark_eV": -1.8}, "La 4f": {"electrons_per_atom": 0.2, "centre_eV": -3.58, "lower_mark_eV": -4.9, "upper_mark_eV": -1.1}, "Rh 4d": {"electrons_per_atom": 8.3, "centre_eV": -3.78, "lower_mark_eV": -6.1, "upper_mark_eV": -1.7}, "P 3p": {"electrons_per_atom": 3.5, "centre_eV": -4.56, "lower_mark_eV": -6.4, "upper_mark_eV": -1.3}, "O 2p": {"electrons_per_atom": 4.7, "centre_eV": -4.23, "lower_mark_eV": -5.1, "upper_mark_eV": -3.3}}, "states_at_the_fermi_level_per_eV_per_atom": 0.31, "mean_states_per_eV_per_atom_in_ranges_from_the_fermi_level": {"−1.5 to 0 eV": 0.22, "−0.3 to 0 eV": 0.37, "0 to 0.3 eV": 0.42, "0 to 1.5 eV": 0.46}, "shares_at_the_fermi_level_percent": {"Rh 4d": 48, "P 3p": 29, "La 5d": 10, "La 4f": 3, "O 2p": 2, "the rest": 8}, "states_at_the_fermi_level_per_eV_per_atom_of_its_element": {"La 5d": 0.13, "La 4f": 0.041, "Rh 4d": 0.6, "P 3p": 0.36, "O 2p": 0.026}}, "structure": {"origin_choice": 2, "cell": {"a": 4.046, "c": 8.541}, "sites": [["La", "2c", 0.25, 0.25, 0.3556], ["Rh", "2a", 0.75, 0.25, 0], ["P", "2c", 0.25, 0.25, 0.8599], ["O", "2b", 0.75, 0.25, 0.5]], "relaxed_in": "r²SCAN", "starting_structure": "a calculated one from the Alexandria database"}, "ground_state": {"method": "r²SCAN", "program": "our DFT code", "energy_above_hull_meV_per_atom": 0, "magnetic_order": "ferromagnetic", "kind_of_order_is_decided_in_this_method": false}, "notes_on_the_results": {"notes": ["Within 1.5 eV of the Fermi level the density of states, per eV and atom and averaged over about 0.1 eV, is highest (0.64) at +1.00 eV. It stays above half of that from +0.03 to +1.28 eV. Within 1.5 eV of the Fermi level it is lowest (0.098) at −0.90 eV.", "The remaining notes are on the crystal's structure and ground state.", "The magnetic order is undecided, since the lowest states are too close to rank with confidence. DFT often gives a metal weak moments that the real one lacks, so this one's may not be real."]}, "run_times": {"this_property": ["Our DFT code, r²SCAN single point with density of states (8 atoms, 324 k-points, 2,048-point k-mesh for the density of states, spin-polarised): 23 s on 16 vCPUs (AMD EPYC)."]}}